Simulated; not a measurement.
{"formula": "YNi2Zn5", "space_group": "Immm", "property": "plasma frequency and Fermi velocity", "method": {"name": "r²SCAN", "program": "The DFT code and BoltzTraP2 26.3.1", "known_error": "In our tests on 28 metals, its plasma frequencies missed the measured ones by 13% in the median and were mostly too high, most of all in the magnets Fe and FeSn, at 1.7 and 2.6 times the measured."}, "notes": ["BoltzTraP2 interpolated the bands from 1976 irreducible k-points. The sums over the Fermi surface are at 300 K, without spin–orbit coupling. The plasma frequency is Drude's, unscreened. All electrons are taken to have one mean free path λ, which isn't calculated. Correlations that make electrons heavier are left out."], "values": {"plasma_frequency_eV": 5.37, "rms_fermi_velocity_1e5_m_per_s": 6.23, "resistivity_times_mean_free_path_1e-16_ohm_m2": 11.0, "lowest_plasma_frequency_eV": 4.81, "highest_plasma_frequency_eV": 5.96, "resistivity_times_mean_free_path_along_best_axis_1e-16_ohm_m2": 9.05, "resistivity_times_mean_free_path_along_worst_axis_1e-16_ohm_m2": 13.5}, "structure": {"cell": {"a": 3.75, "b": 7.119, "c": 9.245}, "sites": [["Y", "2a", 0, 0, 0], ["Ni", "4j", 0.5, 0, 0.2429], ["Zn", "2d", 0.5, 0, 0.5], ["Zn", "8l", 0, 0.186, 0.3461]], "relaxed_in": "r²SCAN", "starting_structure": "a calculated one from the Alexandria database"}, "ground_state": {"method": "r²SCAN", "program": "dft", "energy_above_hull_meV_per_atom": 85, "magnetic_order": "none"}, "notes_on_the_results": {"notes": ["The plasma frequency is 5.96 eV along a, 5.28 along c and 4.81 along b, with a root mean square of 5.37. On their own k-mesh, these sums have 0.44 states per eV and atom at the Fermi level.", "The resistivity times λ is 9.05 × 10⁻¹⁶ Ω m² along a, 11.5 along c and 13.5 along b, with a harmonic mean of 11.0."]}, "run_times": {"this_property": ["r²SCAN single point with band energies (8 atoms, 432 k-points, bands at 114 k-points): 32 s on 4 vCPUs (AMD EPYC).", "r²SCAN single point with band energies, 6 runs (8 atoms, 432 k-points): from 11 s (bands at 268 k-points) to 65 s (bands at 1,976 k-points) on 16 vCPUs, summing to 2.2 min.", "BoltzTraP2, band interpolation and Boltzmann transport, 4 runs (8 atoms, 6 bands): from 7 s (268 irreducible k-points) to 35 s (1,976 irreducible k-points) on 4 vCPUs (AMD EPYC), summing to 61 s.", "Together these used 41 vCPU-minutes."]}}